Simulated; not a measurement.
{"formula": "Rb3Au7", "space_group": "Cmmm", "property": "Seebeck coefficient against doping and temperature", "of": {"carriers": "electrons"}, "method": {"name": "Boltzmann equation at a constant relaxation time, on HSE06's bands with spin–orbit coupling, as our own script fitted them to its levels and r²SCAN's", "program": "The DFT code and BoltzTraP2 26.3.1", "known_error": "In our tests on five undoped semimetals at 300 K, it had the wrong sign in two, and missed the measured coefficients by 8 to 79 μV/K, while it gave another, Fe₂VAl, a false gap of about 1 eV. In later tests with the DFT code on ScAs and WSi₂, whose bands overlap by over 1 eV, it had the right signs, and missed their small coefficients by up to 7 μV/K. Our only test on a doped crystal whose bands overlap by over 0.1 eV in r²SCAN was Cu₃SbSe₄, which is really a semiconductor, and there it missed measured coefficients by up to 370 μV/K."}, "notes": ["Each mass is that of one parabolic band with as many electrons and the same conductivity or Seebeck coefficient. Those are of the electrons alone, and count the undoped crystal's own among them.", "The values without an axis are for grains of all orientations side by side.", "While one sign of carrier conducts, the coefficient depends on how the relaxation time changes with energy, and not on its length. The second set of values has scattering in proportion to the density of states, which in doped crystals missed measurements by more, nearly always falling short, and sometimes had the wrong sign. Among undoped semimetals it had the measured sign in CoSi, NbP, NbAs, TaAs and ScAs, but on r²SCAN's bands not in Fe₂VAl.", "Doping only moves the Fermi level in the static crystal's bands, which is crude at 10²¹ per cm³. Phonon drag and polarons are left out, and whether the crystal can be so doped or so heated isn't calculated."], "caution": "Some of these results are doubtful; see the notes after them.", "structure": {"cell": {"a": 5.613, "b": 13.428, "c": 7.308}, "sites": [["Rb", "2a", 0, 0, 0], ["Rb", "4j", 0, 0.1631, 0.5], ["Au", "2c", 0.5, 0, 0.5], ["Au", "4e", 0.25, 0.25, 0], ["Au", "8n", 0, 0.3919, 0.1966]], "relaxed_in": "r²SCAN", "starting_structure": "a measured one from the Crystallography Open Database"}, "values": {"net_doping_per_cm3": [1e+18, 1e+19, 1e+20, 1e+21], "seebeck_coefficient_microvolt_per_K": {"300 K": [-2, -2, -1, 0], "600 K": [-2, -2, -2, 1], "900 K": [-2, -2, -2, 1]}, "seebeck_coefficient_with_scattering_by_density_of_states_microvolt_per_K": {"300 K": [-5, -5, -4, 2], "600 K": [-6, -6, -6, 6], "900 K": [-3, -3, -2, 10]}, "seebeck_coefficient_by_axis_microvolt_per_K": {"a": {"300 K": [-5, -5, -6, -8], "600 K": [-12, -12, -12, -16], "900 K": [-17, -17, -18, -23]}, "b": {"300 K": [7, 7, 7, 5], "600 K": [16, 16, 16, 9], "900 K": [25, 25, 24, 14]}, "c": {"300 K": [-4, -4, -3, 1], "600 K": [-7, -7, -6, 3], "900 K": [-7, -7, -7, 4]}}, "conductivity_over_relaxation_time_1e18_per_ohm_m_s": {"300 K": [200, 200, 200, 210], "600 K": [200, 200, 200, 200], "900 K": [200, 200, 200, 200]}, "conductivity_over_relaxation_time_by_axis_1e18_per_ohm_m_s": {"a": {"300 K": [100, 100, 100, 120], "600 K": [100, 100, 100, 120], "900 K": [100, 100, 100, 120]}, "b": {"300 K": [140, 140, 130, 120], "600 K": [140, 140, 140, 120], "900 K": [140, 140, 140, 120]}, "c": {"300 K": [370, 370, 380, 380], "600 K": [370, 370, 370, 380], "900 K": [360, 360, 360, 370]}}, "undoped_seebeck_coefficient_microvolt_per_K": {"300 K": -2, "600 K": -2, "900 K": -2}, "undoped_seebeck_coefficient_with_scattering_by_density_of_states_microvolt_per_K": {"300 K": -5, "600 K": -6, "900 K": -3}, "undoped_seebeck_coefficient_by_axis_microvolt_per_K": {"a": {"300 K": -5, "600 K": -12, "900 K": -17}, "b": {"300 K": 7, "600 K": 16, "900 K": 25}, "c": {"300 K": -4, "600 K": -7, "900 K": -7}}, "undoped_conductivity_over_relaxation_time_1e18_per_ohm_m_s": {"300 K": 200, "600 K": 200, "900 K": 200}, "undoped_conductivity_over_relaxation_time_by_axis_1e18_per_ohm_m_s": {"a": {"300 K": 100, "600 K": 100, "900 K": 100}, "b": {"300 K": 140, "600 K": 140, "900 K": 140}, "c": {"300 K": 370, "600 K": 370, "900 K": 360}}, "undoped_carriers_of_each_sign_per_cm3": {"300 K": 8e+20, "600 K": 8.2e+20, "900 K": 8.7e+20}, "fermi_level_above_the_conduction_band_bottom_eV": {"300 K": [0.37, 0.37, 0.39, 0.53], "600 K": [0.37, 0.37, 0.39, 0.52], "900 K": [0.37, 0.38, 0.39, 0.52]}, "conductivity_mass_in_electron_masses": {"300 K": [0.19, 0.19, 0.19, 0.27], "600 K": [0.2, 0.2, 0.2, 0.28], "900 K": [0.21, 0.21, 0.22, 0.29]}, "seebeck_mass_in_electron_masses": {"300 K": [0.48, 0.48, 0.46, 0.29], "600 K": [0.51, 0.51, 0.49, 0.32], "900 K": [0.52, 0.52, 0.5, 0.37]}, "highest_power_factor_over_relaxation_time_1e10_W_per_m_K2_s": {"300 K": 0.048, "600 K": 0.12, "900 K": 0.052}, "doping_at_that_power_factor_per_cm3": {"300 K": 1e+17, "600 K": 1e+17, "900 K": 1e+17}, "seebeck_coefficient_at_that_power_factor_microvolt_per_K": {"300 K": -2, "600 K": -2, "900 K": -2}, "overlap_of_these_bands_eV": 1.01}, "ground_state": {"method": "r²SCAN", "program": "dft", "energy_above_hull_meV_per_atom": 0, "magnetic_order": "none"}, "notes_on_the_results": {"notes": ["The bands are r²SCAN's, corrected by a fit to HSE06's own levels at 62 k-points. Near the edges the fit misses a point that is left out of it by about 23 meV, on average.", "The bands have an overlap of 1.01 eV, against an overlap of 0.99 eV in r²SCAN with spin–orbit coupling. A narrow gap or an overlap can change much with the method, and these results with it. HSE06 was made self-consistent on a thin k-mesh, which can widen a narrow gap by about 0.05 eV.", "Within 0.3 eV of their bottom, the conduction bands have minima at a point near k = (0.22, 0.97, 0.1) (4 valleys). Here k is in the reciprocal axes of the conventional cell. Valleys with a barrier of under 15 meV between them count as one.", "BoltzTraP2 interpolated the bands from 731 k-points that symmetry leaves distinct, and misses further points in and around the overlap by about 8 meV.", "If the real crystal has a gap, even HSE06 may leave it too narrow or closed, since the structure was relaxed without one, which can move the bonds that set it.", "The undoped crystal's own electrons and holes change the coefficient by 10 μV/K or more up to 10²¹ per cm³ at 300 K, up to 10²¹ at 600 K and up to 10²¹ at 900 K, and the second set's often at heavier doping and lower temperature too. Those values, of which some even have their sign reversed, hang on the overlap, and on giving electrons and holes the same relaxation time.", "The undoped values hang on the overlap, and the coefficient above all on the assumption that electrons and holes have the same relaxation time.", "The highest power factor is sought among the dopings of 10¹⁷ to 10²¹ per cm³ that give the coefficient the carriers' own sign, and leave the Fermi level within 0.5 eV of the overlap. At 300, 600 and 900 K it is still rising at one of those limits. At 300, 600 and 900 K its coefficient is under 100 μV/K in size, so the carriers' own conduction of heat would leave a poor thermoelectric."]}, "run_times": {"this_property": ["r²SCAN+SOC single point with band energies, 13 runs (10 atoms, 216 k-points): from 15 s (bands at 8 k-points) to 95 s (bands at 83 k-points) on 16 vCPUs, summing to 11 min.", "Gaussian-process model of a hybrid's correction to the bands, 5 runs: 1 to 2 s each on 4 vCPUs (AMD EPYC), summing to 7 s.", "HSE06+SOC single point with band energies, 8 runs (10 atoms, 3×3×3 k-mesh, light settings): from 48 s to 2.0 min (both of those: bands at 6 k-points) on 32 vCPUs, summing to 11 min.", "BoltzTraP2, band interpolation and Boltzmann transport (10 atoms, 7 bands, 731 irreducible k-points): 17 s on 4 vCPUs (AMD EPYC).", "BoltzTraP2, band interpolation and search for valleys (10 atoms, 7 bands, 731 irreducible k-points): 15 s on 4 vCPUs (AMD EPYC).", "Together these used 8.7 vCPU-hours."]}}